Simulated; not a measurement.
{"formula": "Ba6Sr8Ca", "space_group": "R-3", "property": "magnetic ground state among collinear orders", "method": {"name": "r²SCAN", "program": "dft", "known_error": "On insulators without a U in our tests, it told rightly whether a magnet has a net moment or is an antiferromagnet in 124 of 135, missed measured ordered moments by 0.4 μB on average, and gave an order to 9 of 22 that really have none. Its competing phases and elements may have used any of our builds. Put on one zero, their energies agreed within 0.13 meV per atom in nine of ten, but about one magnetic run in fifty ended in another state."}, "notes": ["The moments are spins alone, and a site's is that within a sphere whose radius is about 0.4 of its atom's shortest bond.", "A label such as Sr1 counts that element's sites, in the structure's order."], "caution": "Some of these results are doubtful; see the notes after them.", "structure": {"cell": {"a": 10.907, "c": 26.48}, "sites": [["Ba", "18f", 0.0221, 0.2522, 0.7097], ["Sr", "6c", 0, 0, 0.4243], ["Sr", "18f", 0.0541, 0.8012, 0.1331], ["Ca", "3a", 0, 0, 0]], "relaxed_in": "r²SCAN", "starting_structure": "a calculated one from the Alexandria database"}, "values": {"magnetic_order": "antiferromagnetic", "kind_of_order_is_decided_in_this_method": true, "net_moment_μB_per_formula_unit": 0.0}, "ground_state": {"method": "r²SCAN", "program": "dft", "energy_above_hull_meV_per_atom": 29}, "notes_on_the_results": {"notes": ["By their coarse meshes of k-points, the list's energies can be several meV off.", "Spins are opposed in all of the Sr1–Sr1 pairs at 4.01 Å and in all of the Sr1–Sr2 pairs at 4.14 Å. The spins form alternating (001) layers, 1.1 to 2.3 Å apart.", "This is the lowest state found from ten collinear starts. The list's distances and energies, per Ba or Sr atom, are from rougher runs with fewer k-points, on the structure to which parallel spins first relaxed. With the two compared states relaxed and with the full k-points, this state lies 19.1 meV per Ba or Sr atom below parallel spins. The list leaves out further states, from −4.3 up.", "In r²SCAN, a gap as narrow as this crystal's is often half the real one, or less."]}}